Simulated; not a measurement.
{"formula": "K2TbYTe4", "space_group": "P2/m", "property": "effective masses", "method": {"name": "r²SCAN+rVV10 without spin–orbit coupling or phonons, as the bare bands' conductivity masses, averaged over each edge's carriers at 300 K", "program": "Our DFT code and BoltzTraP2 26.3.1", "known_error": "We have no test with 4f electrons in the core, and in our tests against HSE06 with spin–orbit coupling, r²SCAN's mean masses were 8% off for the electrons of 12 semiconductors and 13% off for the holes of nine, which were mostly too light."}, "notes": ["A carrier's mass is the harmonic mean over directions.", "The distance to the next band is the least at one k-point, among the states within 0.1 eV of the edge.", "Spin–orbit coupling on its heavy atoms can change the masses markedly.", "Real 4f levels, which are left out, can lie within the gap, and then take the place of a band edge.", "Spin–orbit coupling splits a degenerate valence top, and can make the holes' density-of-states mass lighter.", "Coordinates of k are in the reciprocal axes of the conventional cell.", "The remaining notes are on the crystal's structure and ground state.", "Tb is calculated as trivalent, with its 4f electrons held in the core, so their moment and levels are left out. Its PAW file is pslibrary's, regenerated with an added f projector that was set by agreement with VASP.", "The gap in r²SCAN+rVV10 is typically 20 to 30% too narrow, by our tests.", "With spin–orbit coupling a gap in r²SCAN+rVV10 is usually too narrow, so it needn't be nearer the real one than the gap without.", "The ground state's values with spin–orbit coupling are our DFT code's without it, plus the changes that VASP finds in r²SCAN, since our DFT code can't add it with our PAW files that hold 4f electrons in the core."], "caution": "The crystal's structure or ground state is in some doubt; see the notes after the results.", "values": {"electron_mass_mₑ": 0.49, "electron_masses_by_direction_mₑ": {"along b": 0.42, "at 2° from a": 0.43, "at 2° from the normal to the ab plane": 0.74}, "electron_density_of_states_mass_mₑ": 1.3, "effective_density_of_conduction_states_at_300_K_per_cm3": 3.8e+19, "conduction_bottom_at": "zone-boundary point k = (0.5, 0.5, −0.5)", "distance_to_the_next_conduction_band_eV": 0.0, "hole_mass_mₑ": 0.52, "hole_masses_by_direction_mₑ": {"along a": 0.38, "along b": 0.38, "normal to the ab plane": 2.2}, "hole_density_of_states_mass_mₑ": 1.0, "effective_density_of_valence_states_at_300_K_per_cm3": 2.6e+19, "valence_top_at": "Γ", "distance_to_the_next_valence_band_eV": 0.0}, "structure": {"cell": {"a": 7.736, "b": 4.467, "c": 8.502, "beta": 107.66}, "sites": [["K", "1a", 0, 0, 0], ["K", "1e", 0.5, 0.5, 0], ["Tb", "1f", 0, 0.5, 0.5], ["Y", "1g", 0.5, 0, 0.5], ["Te", "2m", 0.2378, 0, 0.7123], ["Te", "2n", 0.263, 0.5, 0.288]], "relaxed_in": "r²SCAN+rVV10", "starting_structure": "a calculated one from the Alexandria database"}, "ground_state": {"method": "r²SCAN+rVV10", "program": "our DFT code", "energy_above_hull_meV_per_atom": 0, "magnetic_order_without_4f_moments": "none"}, "notes_on_the_results": {"notes": ["The conduction band comes within 0.02 eV of its bottom at Γ too.", "Two bands meet at the conduction bottom, to within 5 meV.", "Two bands meet at the valence top, to within 5 meV.", "The remaining notes are on the crystal's structure and ground state.", "The ground state's band edges weren't searched for again with spin–orbit coupling, so its gap with that may be too wide."]}, "run_times": {"this_property": ["Our DFT code, r²SCAN+rVV10 single point with band energies, 6 runs (8 atoms, 32 k-points): from 8 s (bands at 63 k-points) to 25 s (bands at 320 k-points) on 16 vCPUs (Intel Xeon), summing to 97 s.", "BoltzTraP2, band interpolation and Boltzmann transport (8 atoms, 5 bands, 646 irreducible k-points): 28 s on 4 vCPUs (AMD EPYC).", "Together these used 28 vCPU-minutes."]}}